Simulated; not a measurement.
{"formula": "PaZrMoO6", "space_group": "P-31c", "property": "electric field gradients and quadrupole couplings", "method": {"name": "r²SCAN+U (U = 2.7 eV on Mo)", "program": "our DFT code", "known_error": "In our tests on 74 crystals, none a known magnet or with a U, 83 quadrupole couplings lay typically 10% from the measured ones, but small ones can be far off, and in four salts with nearly degenerate d orbitals Fe's Mössbauer splittings were mostly 1.6 to 3 times too large."}, "notes": ["The gradients are for atoms at rest. Vzz is the tensor's principal value of largest size. A coupling is the size of eQVzz/h, for the isotope's tabulated quadrupole moment Q (Stone, IAEA, INDC(NDS)-0833, 2021).", "Spin–orbit coupling is left out, which can move the gradients at and beside Pa. In our tests it moved some heavy elements' by next to nothing, and Bi's in Bi₂Se₃ by over half.", "The gradients are those of the magnetic state, whose order, uneven filling of the orbitals or slight distortion can give a site a gradient or an asymmetry that the structure's symmetry forbids. Where it makes a site's atoms differ, the largest is given. An NQR line leaves out the hyperfine field of that order, which would split it.", "The remaining notes are on the crystal's structure and ground state.", "Few compounds of Pa have been made, so a missing competing phase is likelier than usual.", "In r²SCAN+U, our DFT code puts Mo₂O₃, of which our lists have no measured sample, 0.2 eV per Mo below a mixture of Mo and MoO₂, with the metal at its fitted energy. VASP, whose U acts on other orbitals, puts it 0.1 eV above. So the energy of a reaction in which trivalent Mo changes its valence is unsure by a few tenths of an eV per Mo, which can bear on the energy above the hull.", "The gap in r²SCAN+U may be too narrow, but a U on Mo or W can also open a gap in a crystal that is really a metal.", "r²SCAN+U can choose the wrong magnetic order, or give one to a crystal that really has none."], "values": {"sites": {"Pa": {"Vzz_1e21_V_per_m2": null}, "Zr": {"Vzz_1e21_V_per_m2": 9.2, "asymmetry": 0.0, "isotope": "91Zr", "quadrupole_coupling_size_MHz": 39.2, "highest_NQR_line_MHz": 11.7}, "Mo": {"Vzz_1e21_V_per_m2": 1.93, "asymmetry": 0.0, "isotope": "95Mo", "quadrupole_coupling_size_MHz": 1.02, "highest_NQR_line_MHz": 0.307}, "O": {"Vzz_1e21_V_per_m2": 4.19, "asymmetry": 0.39, "Vzz_axis": "towards a neighbouring Mo", "isotope": "17O", "quadrupole_coupling_size_MHz": 2.59, "highest_NQR_line_MHz": 0.756}}}, "structure": {"cell": {"a": 5.62, "c": 8.694}, "sites": [["Pa", "2c", "1/3", "2/3", 0.25], ["Zr", "2d", "2/3", "1/3", 0.25], ["Mo", "2b", 0, 0, 0], ["O", "12i", 0.0107, 0.3401, 0.629]], "relaxed_in": "r²SCAN+U (U = 2.7 eV on Mo)", "starting_structure": "a calculated one from the Alexandria database"}, "ground_state": {"method": "r²SCAN+U", "program": "our DFT code", "energy_above_hull_meV_per_atom": 173, "magnetic_order": "antiferromagnetic"}, "notes_on_the_results": {"notes": ["In 10²¹ V/m², Vzz comes out as +61.7 (asymmetry 0.00) at Pa. That isn't given as a value, since the f shell may be partly filled, and this calculation can't be relied on for which of its orbitals are filled.", "By Löwdin's projections, O's p orbital along the axis of Vzz holds 1.58 electrons, and the two across it 1.66 each on average. These counts move charge from anions to cations, so they compare only between sites with like neighbours, and to about 0.03 electron. In our tests an imbalance of under 0.2 electron followed the gradient poorly."]}, "run_times": {"this_property": ["Our DFT code, r²SCAN+U single point with electric field gradients (18 atoms, 245 k-points, spin-polarised): 16 s on 16 vCPUs (AMD EPYC).", "Our DFT code, r²SCAN+U single point (18 atoms, 245 k-points, spin-polarised): 37 s on 16 vCPUs (Intel Xeon).", "Together these used 14 vCPU-minutes."]}}